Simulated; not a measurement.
{"formula": "NaTlZrCl6", "space_group": "P-31c", "property": "band gap", "method": {"name": "HSE06, without phonons or spin–orbit coupling, but for the values that name the coupling", "program": "dft", "known_error": "In our tests on 150 semiconductors to which it gave 1 to 4 eV, HSE06 missed the measured gap by 0.3 eV on average, and was up to about 1 eV too narrow in ionic ones."}, "notes": ["The change that spin–orbit coupling makes to the gap is from HSE06 made self-consistent with it.", "In our tests on five halides of Tl or Pb, HSE06's gap with the coupling was 0.4 to 1.0 eV narrower than the measured one."], "structure": {"cell": {"a": 6.933, "c": 12.784}, "sites": [["Na", "2c", "1/3", "2/3", 0.25], ["Tl", "2b", 0, 0, 0], ["Zr", "2d", "2/3", "1/3", 0.25], ["Cl", "12i", 0.0304, 0.3904, 0.637]], "relaxed_in": "r²SCAN+rVV10", "starting_structure": "a calculated one from the Alexandria database"}, "values": {"band_gap_eV": 3.74, "gap_type": "indirect", "valence_top_at": "Γ", "conduction_bottom_at": "M", "least_direct_gap_eV": 3.94, "least_direct_gap_at": "Γ", "band_gap_with_spin_orbit_eV": 3.7, "least_direct_gap_with_spin_orbit_eV": 3.87}, "ground_state": {"method": "r²SCAN+rVV10", "program": "dft", "energy_above_hull_meV_per_atom": 32, "band_gap_eV": 3.06, "band_gap_with_spin_orbit_eV": 3.01, "magnetic_order": "none"}, "run_times": {"this_property": ["HSE06 single point with band energies (18 atoms, 12 k-points, bands at 3 k-points): 28 s on 16 vCPUs (Intel Xeon).", "HSE06 single point (18 atoms, 12 k-points): 15 s on 16 vCPUs (Intel Xeon).", "HSE06+SOC single point (18 atoms, 12 k-points): 69 s on 16 vCPUs (Intel Xeon).", "Together these used 30 vCPU-minutes."]}}